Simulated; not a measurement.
{"formula": "Y5PdAu4", "space_group": "P4/mmm", "property": "relaxed structure and formation energy", "method": {"name": "r²SCAN", "program": "our DFT code", "known_error": "On alloys and other crystals with few anions or none in our tests, it missed measured formation enthalpies by 0.05 eV per atom and volumes by 1.5% on average. Its competing phases and elements may have used any of our builds. Put on one zero, their energies agreed within 0.13 meV per atom in nine of ten, but about one magnetic run in fifty ended in another state."}, "notes": ["A learned potential took the relaxation's first steps, and DFT finished it. No distortion of lower symmetry was looked for, except any that an order of spins or orbitals brings, so the crystal may be unstable against one.", "The values with spin–orbit coupling rest on a further run, with no atom moved. All the others leave it out. In our tests on six compounds, our DFT code and VASP differed by 0.01 eV per atom on average in the coupling's effect on the formation energy.", "The hull is built from a list of measured and predicted phases of these elements, in the same method. Most of those were relaxed by a learned potential and then loosely by DFT, which in a few left the potential's cell as it was.", "In our tests the cohesive energies of 22 transition metals missed by 0.4 eV per atom on average, and a compound carries its elements' errors in proportion.", "The states at the Fermi level are averaged over about 0.1 eV.", "A label such as Y1 counts that element's sites, in the structure's order.", "The formation energy is relative to hcp Y (ferromagnetic in r²SCAN, unlike the real metal; the moments lower that metal by about 40 meV per Y atom), fcc Pd (ferromagnetic in r²SCAN, unlike the real metal; the moments lower that metal by about 10 meV per Pd atom) and fcc Au.", "Our list of phases has no other structure of this formula, so none was compared."], "values": {"formation_energy_eV_per_atom": -0.907, "energy_above_hull_meV_per_atom": 45, "cohesive_energy_eV_per_atom": 4.75, "band_gap_eV": 0.0, "states_at_fermi_level_per_eV_per_atom": 0.55, "unenhanced_sommerfeld_coefficient_mJ_per_K2_per_mol_of_atoms": 1.3, "density_g_per_cm3": 9.78, "volume_Å3_per_atom": 22.73, "magnetic_order": "none", "formation_energy_with_spin_orbit_eV_per_atom": -0.929, "band_gap_with_spin_orbit_eV": 0.0, "states_at_fermi_level_with_spin_orbit_per_eV_per_atom": 0.53, "dimensions_of_bonding": 3, "is_polar": false, "nearest_neighbours_Å": {"Y–Pd": 3.05, "Y–Au": 3.09}, "neighbours": {"Y1": "8 Au at 3.10 Å and 6 Y (4 at 3.56 and 2 at 3.61 Å)", "Y2": "8 Au (4 at 3.10 and 4 at 3.11 Å) and 6 Y (4 at 3.56 and 2 at 3.61 Å)", "Y3": "4 Pd at 3.05 Å, 4 Au at 3.09 Å and 6 Y (1 at 3.45, 4 at 3.56 and 1 at 3.61 Å)", "Pd": "8 Y at 3.05 Å, 2 Au at 3.52 Å and 4 Pd at 3.56 Å", "Au1": "8 Y at 3.10 Å and 6 Au (4 at 3.56, 1 at 3.61 and 1 at 3.63 Å)", "Au2": "8 Y (4 at 3.09 and 4 at 3.11 Å), 1 Pd at 3.52 Å and 5 Au (4 at 3.56 and 1 at 3.63 Å)"}, "lowest_mixture_of_other_formulas": [{"formula": "Y4PdAu3", "space_group": "Pmm2", "share_of_atoms": 0.8, "formation_energy_eV_per_atom": -0.951, "structure_is_from": "Alexandria"}, {"formula": "YAu", "space_group": "Cmcm", "share_of_atoms": 0.2, "formation_energy_eV_per_atom": -0.957, "structure_is_from": "the Materials Project"}], "energy_above_that_mixture_meV_per_atom": 45}, "structure": {"cell": {"a": 3.563, "c": 17.9}, "sites": [["Y", "1a", 0, 0, 0], ["Y", "2g", 0, 0, 0.2016], ["Y", "2g", 0, 0, 0.4035], ["Pd", "1d", 0.5, 0.5, 0.5], ["Au", "2h", 0.5, 0.5, 0.1008], ["Au", "2h", 0.5, 0.5, 0.3035]], "relaxed_in": "r²SCAN", "before_relaxation": {"source": "a calculated one from the Alexandria database", "space_group": "P4/mmm", "cell": {"a": 3.578, "c": 18.079}, "sites": [["Y", "1a", 0, 0, 0], ["Y", "2g", 0, 0, 0.2023], ["Y", "2g", 0, 0, 0.404], ["Pd", "1d", 0.5, 0.5, 0.5], ["Au", "2h", 0.5, 0.5, 0.1009], ["Au", "2h", 0.5, 0.5, 0.3029]]}}, "notes_on_the_results": {"notes": ["No lower state came from starting with parallel or opposed spins."]}, "run_times": {"relaxation_and_ground_state": ["The learned potential PET-MAD, first guess at the structure, which DFT may not use (10 atoms): 8 s on 4 vCPUs (AMD EPYC).", "Our DFT code, r²SCAN single point, 13 runs: from 9 s (10 atoms, 144 k-points, light settings) to 36 s (20 atoms, 72 k-points, spin-polarised, light settings) on 4 vCPUs (AMD EPYC), summing to 4.1 min.", "Our DFT code, r²SCAN single point (20 atoms, 81 k-points, spin-polarised, light settings): 12 s on 16 vCPUs (AMD EPYC).", "Our DFT code, r²SCAN relaxation, 2 runs (10 atoms, 4 steps): 12 s (256 k-points) and 14 s (392 k-points) on 16 vCPUs (AMD EPYC).", "Our DFT code, r²SCAN single point with band energies (10 atoms, 256 k-points, bands at 124 k-points): 11 s on 16 vCPUs (AMD EPYC).", "Our DFT code, r²SCAN single point with density of states (10 atoms, 98 k-points, 784-point k-mesh for the density of states): 25 s on 4 vCPUs (AMD EPYC).", "Our DFT code, r²SCAN+SOC single point with density of states (10 atoms, 98 k-points, 784-point k-mesh for the density of states): 28 s on 16 vCPUs (AMD EPYC).", "Together these used 39 vCPU-minutes."]}}